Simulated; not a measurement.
{"material": "amorphous Ge₂₈As₁₀Se₅₃S₉", "family": "infrared chalcogenide glasses", "design": {"base": "Se", "second": "As", "second_percent": 10, "third": "S", "third_percent": 9, "fourth": "Ge", "fourth_percent": 28}, "nominal_atomic_percent": {"As": 10.0, "Ge": 28.0, "S": 9.0, "Se": 53.0}, "method": "One cell of this glass, which learned potentials quenched from the melt and DFT then relaxed. One cell's values scatter about the glass's. The melts were cooled under a load, which was chosen to bring six trial glasses near their measured densities. So fast a quench leaves more disorder than a real glass has, and the composition may really crystallise or unmix. VASP then calculated the cells in r²SCAN+rVV10 at one k-point, without spin. A cell counts as relaxed if no force is over 0.15 eV/Å. A learned potential proposes how the ions follow a strain or a field, and directions in which it slides are pinned. That can leave one cell's modulus a fifth too high. The moduli are Voigt's averages, an upper bound. Neighbours are counted within 0.4 Å of the sum of their covalent radii but not across four-membered rings, and their means are over the atoms. The mean bond length averages each kind of bond's median. The formation energy is from the elements' crystals and molecules, whose runs had their own cutoff and k-meshes, with no correction. The electrons' responses are plain r²SCAN's. The spectrum is of independent electrons on a finer mesh, with the empty bands raised by HSE06's shift. Tauc's line is fitted where α is 100,000 to 400,000 per cm. The index is at 1550 nm, from that spectrum alone. The index leaves out the defects' absorption, below the Tauc gap or under 0.25 eV in r²SCAN. A nearly gapless cell's index can be a fifth from the others'.", "check_against_measurements": {"summary": "Against measurements on chalcogenide films and glasses, this method's mean error, and its root-mean-square error in a change, were: density 3% low and 4% (32 cases, and 1 with no value); Young's modulus 14% low and 20% (32 cases); index 7% high and 11% (18 cases); dielectric constant κ 4% high and 24% (8 cases, and 2 with no value); Tauc gap 22% low and 29% (27 cases). Over amorphous materials of all sorts, they were 1% high and 2% for 50 bond lengths, and 1% high and 13% for 53 coordination numbers. Between like materials the Tauc gap did no better than predicting no change. There were too few cases to judge dielectric constant κ. No formation energy or thermal conductivity was compared.", "properties": {"density": {"bar": "met", "least_change_taken_as_resolved": "10%"}, "Young's modulus": {"bar": "missed, with an error in a change of 20%, against a bar of 13% and 44% for predicting no change", "least_change_taken_as_resolved": "22%"}, "refractive index": {"bar": "missed, with an error in a change of 11%, against a bar of 3.5% and 22% for predicting no change", "least_change_taken_as_resolved": "13%"}, "mean bond length": {"bar": "missed, with an error in a change of 2.7% among films, against a bar of 2% and 22% for predicting no change", "least_change_taken_as_resolved": "4%"}, "mean coordination number": {"bar": "missed, with an error in a change of 13% (15% among films), against a bar of 10% and 69% for predicting no change", "least_change_taken_as_resolved": "17%"}}, "failed": {"Tauc gap, between like materials": "an error in a change of 29%, against a bar of 9% and 24% for predicting no change"}}, "atoms_in_the_cell": {"As": 10, "Ge": 28, "S": 9, "Se": 53}, "density_g_per_cm3": 4.081, "youngs_modulus_gpa": 17.639, "mean_coordination": 2.68, "mean_bond_length_angstrom": 2.382, "formation_energy_ev_per_atom": -0.17, "static_dielectric_constant": 8.542, "refractive_index": 2.542, "tauc_gap_ev": 1.506, "bulk_modulus_gpa": 12.033, "shear_modulus_gpa": 7.024, "electronic_dielectric_constant": 6.223, "hse06_gap_between_levels_at_gamma_ev": 1.544, "failures": [], "structure_from_the_learned_potential": {"cubic_cell_side_angstrom": 14.248, "positions_angstrom": {"As": [[9.775, 3.734, 3.523], [9.087, 0.189, 13.47], [5.133, 10.811, 9.162], [0.01, 9.124, 8.174], [0.834, 1.026, 10.542], [2.302, 8.133, 7.931], [6.345, 9.46, 4.429], [3.309, 5.45, 2.865], [1.075, 7.489, 13.697], [8.471, 6.802, 4.173]], "Ge": [[14.011, 10.385, 1.397], [11.085, 10.871, 11.073], [4.671, 9.654, 11.412], [10.816, 4.587, 10.504], [8.107, 9.585, 12.568], [1.662, 9.901, 4.844], [5.996, 2.542, 13.713], [4.618, 5.432, 12.441], [11.493, 13.659, 5.303], [4.717, 11.971, 3.598], [1.622, 2.787, 4.726], [12.655, 1.74, 10.564], [7.619, 9.63, 9.294], [4.053, 3.214, 1.998], [9.29, 0.406, 6.94], [10.676, 3.006, 13.024], [0.911, 5.035, 2.264], [11.009, 7.803, 8.86], [12.743, 4.029, 4.528], [10.564, 11.286, 0.292], [10.241, 11.35, 7.65], [4.376, 1.345, 3.646], [6.792, 6.087, 1.038], [12.215, 13.928, 2.094], [3.716, 0.638, 8.756], [5.988, 1.603, 7.03], [2.493, 12.22, 10.756], [2.193, 6.164, 10.537]], "S": [[2.743, 0.92, 5.12], [9.414, 2.143, 0.393], [0.557, 7.34, 11.458], [13.779, 5.88, 3.844], [4.587, 2.684, 8.399], [9.476, 9.147, 7.764], [11.985, 11.278, 2.097], [11.491, 0.437, 7.31], [4.679, 13.812, 2.306]], "Se": [[1.786, 5.802, 8.263], [9.649, 5.838, 8.867], [2.674, 10.503, 12.37], [12.96, 4.018, 9.722], [12.104, 12.015, 12.88], [4.038, 14.048, 10.987], [0.327, 13.026, 11.141], [14.019, 2.866, 6.145], [1.393, 0.724, 8.25], [0.175, 5.317, 0.043], [4.943, 9.913, 2.463], [5.121, 13.66, 7.297], [12.799, 7.346, 7.419], [9.826, 5.91, 2.396], [10.714, 4.405, 5.653], [6.685, 0.329, 13.25], [14.135, 13.916, 0.521], [6.519, 3.536, 1.597], [2.793, 11.313, 8.595], [10.929, 11.327, 5.441], [7.846, 7.843, 11.018], [3.091, 4.593, 5.1], [9.655, 9.096, 0.052], [0.791, 8.861, 2.876], [6.188, 6.415, 3.43], [10.722, 5.367, 12.764], [12.028, 11.804, 9.132], [3.659, 2.242, 14.098], [8.126, 2.206, 7.889], [9.64, 2.516, 10.898], [4.377, 6.474, 0.253], [8.836, 11.554, 11.419], [5.662, 8.906, 7.863], [11.541, 8.517, 11.061], [0.978, 2.636, 2.432], [2.725, 4.196, 11.674], [6.722, 11.845, 4.825], [8.586, 9.14, 3.602], [2.735, 11.991, 4.91], [8.849, 12.787, 0.973], [13.508, 13.817, 4.179], [6.33, 2.135, 4.77], [6.57, 4.143, 12.037], [1.281, 12.174, 1.234], [14.204, 10.613, 6.33], [5.954, 10.187, 13.337], [2.797, 7.985, 5.591], [13.32, 8.814, 13.996], [12.797, 2.016, 13.027], [11.877, 2.913, 2.62], [9.422, 0.364, 4.56], [8.368, 12.724, 8.054], [4.464, 7.184, 10.706]]}}, "structure_relaxed_by_dft": {"cubic_cell_side_angstrom": 14.347, "positions_angstrom": {"As": [[9.8, 3.942, 3.602], [9.118, 0.294, 13.564], [5.272, 10.916, 9.371], [0.045, 9.208, 8.478], [0.9, 1.081, 10.819], [2.33, 8.21, 8.133], [6.188, 9.627, 4.297], [3.294, 5.529, 2.934], [1.063, 7.507, 13.904], [8.496, 7.091, 4.117]], "Ge": [[14.09, 10.437, 1.498], [11.07, 10.951, 11.03], [4.743, 9.676, 11.579], [11.043, 4.553, 10.555], [8.157, 9.663, 12.562], [1.515, 10.118, 5.099], [6.038, 2.633, 13.899], [4.641, 5.483, 12.588], [11.657, 13.583, 5.125], [4.442, 12.153, 3.572], [1.587, 2.818, 4.787], [12.695, 1.491, 10.547], [7.788, 9.743, 9.202], [4.143, 3.311, 2.123], [9.423, 0.169, 6.765], [10.803, 3.007, 13.081], [0.95, 5.015, 2.303], [11.134, 7.821, 8.88], [12.822, 4.111, 4.575], [10.669, 11.394, 0.107], [10.365, 11.236, 7.464], [4.351, 1.394, 3.731], [6.817, 6.164, 1.074], [12.422, 14.02, 1.862], [3.821, 0.681, 8.939], [6.129, 1.45, 7.098], [2.556, 12.318, 10.908], [2.184, 6.181, 10.704]], "S": [[2.793, 1.03, 5.303], [9.473, 2.235, 0.389], [0.556, 7.366, 11.669], [13.981, 5.904, 3.908], [4.886, 2.639, 8.529], [9.612, 9.049, 7.648], [12.049, 11.448, 1.945], [11.634, 0.244, 7.135], [4.392, 14.005, 2.29]], "Se": [[1.734, 5.87, 8.426], [9.833, 5.848, 8.963], [2.747, 10.581, 12.519], [13.145, 3.878, 9.806], [12.22, 12.062, 12.782], [4.176, 14.071, 11.136], [0.358, 13.081, 11.017], [14.04, 2.855, 6.167], [1.527, 1.064, 8.506], [0.177, 5.318, 0.091], [4.517, 10.053, 2.495], [5.093, 13.692, 7.409], [12.983, 7.521, 7.469], [9.834, 6.076, 2.38], [10.821, 4.657, 5.688], [6.698, 0.399, 13.529], [0.044, 13.881, 0.377], [6.583, 3.584, 1.697], [2.971, 11.345, 8.762], [11.198, 11.21, 5.306], [7.837, 7.974, 10.954], [3.076, 4.631, 5.153], [9.783, 9.188, 14.251], [0.412, 9.029, 3.271], [6.22, 6.52, 3.477], [11.001, 5.378, 12.828], [12.004, 11.854, 9.078], [3.7, 2.362, 14.301], [8.338, 1.962, 7.82], [9.655, 2.642, 10.993], [4.393, 6.503, 0.323], [8.822, 11.677, 11.465], [5.745, 9.098, 7.911], [11.558, 8.608, 11.077], [0.945, 2.619, 2.487], [2.765, 4.212, 11.833], [6.545, 12.012, 4.628], [8.387, 9.378, 3.339], [2.558, 12.217, 5.02], [8.98, 12.892, 0.891], [13.665, 13.784, 3.99], [6.431, 1.907, 4.794], [6.644, 4.245, 12.24], [1.355, 12.139, 1.259], [0.095, 10.911, 6.843], [6.052, 10.04, 13.55], [2.7, 8.187, 5.767], [13.392, 8.799, 14.26], [12.825, 1.851, 13.095], [11.856, 3.033, 2.689], [9.563, 0.151, 4.379], [8.437, 12.561, 7.797], [4.448, 7.195, 10.816]]}}, "run_times": ["melt and quench on a learned NEP in LAMMPS, and an anneal on PET-MAD-S 1.6, 6 runs (100 atoms): 958 to 1,027 s each on 4 vCPUs (AMD EPYC).", "r²SCAN+rVV10 relaxation in VASP, 6 runs (100 atoms): 809 to 1,643 s each on 16 vCPUs (AMD EPYC).", "r²SCAN response to a field in VASP, 4 runs (100 atoms): 1,312 to 2,097 s each on 16 vCPUs (AMD EPYC, Intel Xeon).", "r²SCAN+rVV10 force constants in VASP, 4 runs (100 atoms): 460 to 775 s each on 16 vCPUs (AMD EPYC, Intel Xeon).", "r²SCAN+rVV10 elastic constants in VASP, 6 runs (100 atoms): 774 to 3,764 s each on 16 vCPUs (AMD EPYC, Intel Xeon).", "HSE06 levels in VASP, 4 runs (100 atoms): 168 to 296 s each on 16 vCPUs (AMD EPYC).", "r²SCAN optical spectrum in VASP, 4 runs (100 atoms): 418 to 933 s each on 16 vCPUs (AMD EPYC, Intel Xeon)."]}